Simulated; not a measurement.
{"formula": "BaSrCrSnO6", "space_group": "F-43m", "property": "band gap and magnetic moments under pressure", "method": {"name": "r²SCAN+U (U = 1 eV on Cr), from cells of slightly less and more volume with the shape and atoms relaxed, at 0 K", "program": "dft", "known_error": "In our tests of r²SCAN on nine mostly stiff crystals without moments, the gap's dE/d ln V was on average 1.0 eV from the measured one and its dE/dP 7 meV per GPa, though a soft crystal's error per GPa can be many times that, and those tests say nothing of a magnet's slopes."}, "notes": ["The slopes leave out spin–orbit coupling, which can change them.", "The remaining notes are on the crystal's structure and ground state.", "r²SCAN+U can choose the wrong magnetic order, or give one to a crystal that really has none."], "caution": "Some of these results are doubtful; see the notes after them.", "structure": {"cell": {"a": 7.972}, "sites": [["Ba", "4a", 0, 0, 0], ["Sr", "4b", 0.5, 0.5, 0.5], ["Cr", "4c", 0.25, 0.25, 0.25], ["Sn", "4d", 0.75, 0.75, 0.75], ["O", "24g", 0.0077, 0.25, 0.25]], "relaxed_in": "r²SCAN+U (U = 1 eV on Cr)", "starting_structure": "a calculated one from the Alexandria database"}, "values": {"gap_slope_with_pressure_meV_per_GPa": 5.5, "gap_slope_with_log_volume_eV": -0.94, "least_direct_gap_slope_with_log_volume_eV": -1.06, "log_moment_slope_with_log_volume": 0.64, "hydrostatic_bulk_modulus_GPa": 172}, "ground_state": {"method": "r²SCAN+U", "program": "dft", "energy_above_hull_meV_per_atom": 86, "band_gap_eV": 0.41, "band_gap_with_spin_orbit_eV": 0.41, "magnetic_order": "ferromagnetic"}, "notes_on_the_results": {"notes": ["With 2% less and more volume (steps of 0.02 in ln V), and the shape and atoms relaxed, in the same magnetic order, the pressure changes by +3.60 and −3.28 GPa, which is a bulk modulus of 172 GPa.", "The r²SCAN+U gap changes by +17 meV when squeezed and by −20 meV when stretched, so dE/d ln V is −0.94 eV and dE/dP is 5.5 meV per GPa.", "The least direct gap changes by +20 meV when squeezed and by −23 meV when stretched, so its dE/d ln V is −1.06 eV and its dE/dP is 6.2 meV per GPa.", "The integral of the spin density's size, which is 0.23 μB per atom, changes by −1.19% when squeezed and by +1.35% when stretched, so d ln m/d ln V is 0.64. The net moment doesn't change.", "Its elastic constants didn't settle whether the structure is mechanically stable, and these results are for it with its symmetry kept.", "A slope of under 1 eV in the volume is within the method's error, so even its sign is unsure.", "The remaining notes are on the crystal's structure and ground state.", "In our tests on oxides of tetravalent or pentavalent Cr, so narrow a gap in r²SCAN with a U was typically a quarter of HSE06's. So it may be several times too narrow, though the only one that we could set against measurement was too wide."]}, "run_times": {"this_property": ["r²SCAN+U relaxation in a fixed cell, 5 runs (10 atoms, 7×7×7 k-mesh, spin-polarised): from 13 s (1 step) to 22 s (4 steps) on 16 vCPUs (AMD EPYC), summing to 92 s.", "r²SCAN+U single point with band energies, 3 runs (10 atoms, 7×7×7 k-mesh, spin-polarised): from 14 s (bands at 38 k-points) to 16 s (bands at 42 k-points) on 16 vCPUs (AMD EPYC), summing to 44 s.", "Together these used 36 vCPU-minutes."]}}